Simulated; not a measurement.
{"formula": "Sc(OH)2Cl", "space_group": "P2_1/m", "property": "relaxed structure and formation energy", "method": {"name": "r²SCAN+rVV10", "program": "dft", "known_error": "On layered crystals in our tests, it missed measured formation enthalpies by 0.08 eV per atom and volumes by 1.9% on average. Its competing phases and elements may have used any of our builds. Put on one zero, their energies agreed within 0.13 meV per atom in nine of ten, but about one magnetic run in fifty ended in another state."}, "notes": ["A learned potential took the relaxation's first steps, and DFT finished it. No distortion of lower symmetry was looked for, except any that an order of spins or orbitals brings, so the crystal may be unstable against one.", "The hull is built from a list of measured and predicted phases of these elements, in the same method. Most of those were relaxed by a learned potential and then loosely by DFT, which in a few left the potential's cell as it was.", "In our tests the cohesive energies of 22 transition metals missed by 0.4 eV per atom on average, and a compound carries its elements' errors in proportion.", "The formation energy leaves out zero-point energy, which matters with so much hydrogen.", "A label such as O1 counts that element's sites, in the structure's order.", "Our list of phases has no other structure of this formula, so none was compared.", "The gap in r²SCAN+rVV10 is typically 20 to 30% too narrow, by our tests."], "structure": {"cell": {"a": 5.992, "b": 3.312, "c": 6.431, "beta": 103.22}, "sites": [["Sc", "2e", 0.2261, 0.25, 0.4034], ["O", "2e", 0.038, 0.25, 0.6566], ["O", "2e", 0.6078, 0.25, 0.4081], ["H", "2e", 0.1185, 0.25, 0.8059], ["H", "2e", 0.6307, 0.25, 0.2636], ["Cl", "2e", 0.721, 0.25, 0.9129]], "relaxed_in": "r²SCAN+rVV10", "before_relaxation": {"source": "a calculated one from the Open Quantum Materials Database", "space_group": "P2_1/m", "cell": {"a": 5.982, "b": 3.321, "c": 6.393, "beta": 103.6}, "sites": [["Sc", "2e", 0.2252, 0.25, 0.4015], ["O", "2e", 0.0386, 0.25, 0.6592], ["O", "2e", 0.6064, 0.25, 0.4051], ["H", "2e", 0.1229, 0.25, 0.8107], ["H", "2e", 0.6294, 0.25, 0.2582], ["Cl", "2e", 0.7226, 0.25, 0.9181]]}}, "values": {"formation_energy_eV_per_atom": -2.216, "energy_above_hull_meV_per_atom": 3, "cohesive_energy_eV_per_atom": 4.87, "band_gap_eV": 3.89, "gap_is_direct": true, "least_direct_gap_eV": 3.89, "density_g_per_cm3": 3.06, "volume_Å3_per_atom": 10.35, "magnetic_order": "none", "dimensions_of_bonding": 2, "is_polar": false, "nearest_neighbours_Å": {"O–H": 0.97, "Sc–O": 2.16, "H–Cl": 2.44}, "neighbours": {"Sc": "6 O at 2.16 to 2.28 Å and 2 Cl at 2.70 Å", "O1": "1 H at 0.97 Å and 3 Sc (1 at 2.18 and 2 at 2.26 Å)", "O2": "1 H at 0.97 Å and 3 Sc (2 at 2.16 and 1 at 2.28 Å)", "H1": "1 O at 0.97 Å, facing 2 Cl at 2.48 Å (O–H···Cl 138°)", "H2": "1 O at 0.97 Å, facing 1 Cl at 2.44 Å (O–H···Cl 175°)", "Cl": "3 H (1 at 2.44 and 2 at 2.48 Å) (bonded to other atoms) and 2 Sc at 2.70 Å (Sc–Cl–Sc 76°)"}, "shortest_distances_of_other_pairs_Å": {"Sc–Sc": 3.31}, "lowest_mixture_of_other_formulas": [{"formula": "Sc(OH)Cl2·6H2O", "space_group": "Pnnm", "share_of_atoms": 0.548, "formation_energy_eV_per_atom": -1.374, "structure_is_from": "the Materials Project"}, {"formula": "ScOCl", "space_group": "R-3m", "share_of_atoms": 0.357, "formation_energy_eV_per_atom": -3.345, "structure_is_by_analogy": true}, {"formula": "ScO(OH)", "space_group": "Pnma", "share_of_atoms": 0.095, "formation_energy_eV_per_atom": -2.863, "structure_is_from": "the Materials Project"}], "energy_above_that_mixture_meV_per_atom": 3}, "measured": ["Measured on Sc(OH)2Cl (phase not stated): formation enthalpy -303 kcal/mol, or -2.19 eV/atom (298 K).", "Measured on Sc(OH)2Cl (phase not stated): formation enthalpy -303 kcal/mol (298 K)."], "notes_on_the_results": {"notes": ["Through its 6 O and 2 Cl, Sc shares faces with 2 Sc, and edges with 4 Sc.", "The strongest bonds, judged by their lengths, form layers, and the shortest contact between those is H–Cl at 2.44 Å. Between atoms other than H it is O–Cl at 3.27 Å.", "The formation energy is relative to hcp Sc (ferromagnetic in r²SCAN+rVV10, unlike the real metal; the moments lower that metal by about 40 meV per Sc atom), O₂ molecules, H₂ molecules and Cl₂ molecules.", "No moments survive from a start with parallel spins.", "The band gap is direct, at Γ."]}, "run_times": {"relaxation_and_ground_state": ["The learned potential PET-MAD, first guess at the structure, which DFT may not use (12 atoms): 10 s on 4 vCPUs (AMD EPYC).", "r²SCAN+rVV10 single point (12 atoms, 72 k-points, spin-polarised): 9 s on 4 vCPUs (Intel Xeon).", "r²SCAN+rVV10 relaxation, 2 runs (12 atoms): 7 s (72 k-points, 9 steps) and 8 s (320 k-points, 2 steps) on 16 vCPUs.", "r²SCAN+rVV10 single point with band energies (12 atoms, 72 k-points, bands at 157 k-points): 7 s on 16 vCPUs (Intel Xeon).", "r²SCAN+rVV10 single point with band energies (12 atoms, 72 k-points, bands at 5 k-points): 8 s on 4 vCPUs (Intel Xeon).", "Together these used 7.7 vCPU-minutes."]}}